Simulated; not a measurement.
{"formula": "CrRu6Ga5", "space_group": "Cmmm", "property": "electric field gradients and quadrupole couplings", "method": {"name": "r²SCAN", "program": "dft", "known_error": "In our tests on 74 crystals, none a known magnet or with a U, 83 quadrupole couplings lay typically 10% from the measured ones, but small ones can be far off, and in four salts with nearly degenerate d orbitals Fe's Mössbauer splittings were mostly 1.6 to 3 times too large."}, "notes": ["The gradients are for atoms at rest. Vzz is the tensor's principal value of largest size. A coupling is the size of eQVzz/h, for the isotope's tabulated quadrupole moment Q (Stone, IAEA, INDC(NDS)-0833, 2021). A site's number counts its element's sites in the structure's order.", "The gradients are those of the magnetic state, whose order, uneven filling of the orbitals or slight distortion can give a site a gradient or an asymmetry that the structure's symmetry forbids. Where it makes a site's atoms differ, the largest is given. An NQR line leaves out the hyperfine field of that order, which would split it.", "The remaining notes are on the crystal's structure and ground state.", "r²SCAN can give a metal moments that are too large, or that the real one lacks, and can choose the wrong order."], "caution": "Some of these results are doubtful; see the notes after them.", "structure": {"cell": {"a": 4.24, "b": 12.698, "c": 6.004}, "sites": [["Cr", "2a", 0, 0, 0], ["Ru", "4l", 0, 0.5, 0.2548], ["Ru", "8n", 0, 0.1685, 0.2496], ["Ga", "2d", 0, 0, 0.5], ["Ga", "4i", 0, 0.3384, 0], ["Ga", "4j", 0, 0.3345, 0.5]], "relaxed_in": "r²SCAN", "starting_structure": "a calculated one from the Alexandria database"}, "values": {"sites": {"Cr": {"Vzz_1e21_V_per_m2": 0.47, "asymmetry": 0.73, "isotope": "53Cr", "quadrupole_coupling_size_MHz": 1.69, "highest_NQR_line_MHz": 0.915}, "Ru1": {"Vzz_1e21_V_per_m2": 1.79, "asymmetry": 0.27, "isotope": "101Ru", "quadrupole_coupling_size_MHz": 19.9, "highest_NQR_line_MHz": 5.89}, "Ru2": {"Vzz_1e21_V_per_m2": 1.28, "asymmetry": 0.42, "isotope": "101Ru", "quadrupole_coupling_size_MHz": 14.2, "highest_NQR_line_MHz": 4.12}, "Ga1": {"Vzz_1e21_V_per_m2": -1.94, "asymmetry": 0.39, "Vzz_axis": "along c", "isotope": "69Ga", "quadrupole_coupling_size_MHz": 8.02, "highest_NQR_line_MHz": 4.11}, "Ga2": {"Vzz_1e21_V_per_m2": 1.02, "asymmetry": 0.34, "Vzz_axis": "along c", "isotope": "69Ga", "quadrupole_coupling_size_MHz": 4.2, "highest_NQR_line_MHz": 2.14}, "Ga3": {"Vzz_1e21_V_per_m2": -0.32, "asymmetry": 0.21, "Vzz_axis": "along b", "isotope": "69Ga", "quadrupole_coupling_size_MHz": 1.32, "highest_NQR_line_MHz": 0.663}}}, "ground_state": {"method": "r²SCAN", "program": "dft", "energy_above_hull_meV_per_atom": 0, "magnetic_order": "ferromagnetic"}, "notes_on_the_results": {"notes": ["By Löwdin's projections, Ga1's p orbital along the axis of Vzz holds 0.81 electrons, and the two across it 0.72 each on average; Ga2's p orbital along the axis of Vzz holds 0.72 electrons, and the two across it 0.77 each on average; Ga3's p orbital along the axis of Vzz holds 0.74 electrons, and the two across it 0.73 each on average. These counts move charge from anions to cations, so they compare only between sites with like neighbours, and to about 0.03 electron. In our tests an imbalance of under 0.2 electron followed the gradient poorly.", "At Cr, Ru1 and Ru2, a coarser mesh of k-points may change the gradient by up to a quarter, or by 0.04 × 10²¹ V/m² where it is small."]}, "run_times": {"this_property": ["r²SCAN single point with electric field gradients, 2 runs (12 atoms, spin-polarised): 54 s (540 k-points) and 1.7 min (1,152 k-points) on 16 vCPUs (AMD EPYC).", "r²SCAN single point (12 atoms, 640 k-points, spin-polarised): 73 s on 16 vCPUs (AMD EPYC).", "Together these used 61 vCPU-minutes."]}}